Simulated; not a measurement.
{"formula": "BaMn(SeO4)2", "space_group": "R-3", "property": "shifts of the vibrations at Γ with pressure", "method": {"name": "harmonic modes at Γ, from force constants by displacements in r²SCAN+U, in cells with 2% less and more volume, with the shape and atoms relaxed, in the same magnetic order", "program": "The DFT code, with our own scripts for the modes and their slopes", "known_error": "We haven't tested a magnet's slopes against measurement, but in 14 insulators without moments, half of 62 measured slopes, all under 10 cm⁻¹ per GPa, were met within 0.4."}, "notes": ["A Grüneisen parameter is −d ln ν/d ln V, and a slope is that times the frequency over the bulk modulus, both at zero pressure and 0 K.", "In our tests, two codes' Grüneisen parameters differed by up to 0.15 for lines above 170 cm⁻¹, and mostly by up to 0.4 for those from 90 to 150, and none under 90 was compared. For a line near 90 cm⁻¹ that pressure softens fast, they were −5.9 and −4.4.", "Polar modes are taken at their transverse frequencies.", "The remaining notes are on the crystal's structure and ground state.", "In our tests on oxides of divalent Mn or Ni, the gap in r²SCAN with a U was mostly too narrow, by up to 1.8 eV.", "r²SCAN+U can choose the wrong magnetic order, or give one to a crystal that really has none."], "caution": "The crystal's structure or ground state is in some doubt; see the notes after the results.", "structure": {"cell": {"a": 5.106, "c": 22.674}, "sites": [["Ba", "3a", 0, 0, 0], ["Mn", "3b", 0, 0, 0.5], ["Se", "6c", 0, 0, 0.2447], ["O", "6c", 0, 0, 0.3176], ["O", "18f", 0.0025, 0.3107, 0.2239]], "relaxed_in": "r²SCAN+U (U = 1.7 eV on Mn)", "starting_structure": "a calculated one from the Alexandria database"}, "values": {"highest_mode_slope_cm-1_per_GPa": 3.4, "highest_mode_gruneisen_parameter": 0.19, "least_gruneisen_parameter_of_modes_from_50_cm-1": 0.14, "modes": [{"frequency_cm-1": 85, "symmetry": "Eu", "allowed_in": "infrared", "gruneisen_parameter": 4.0, "slope_cm-1_per_GPa": 6.8, "kinetic_energy_and_motion": "Ba 59%, O 22%"}, {"frequency_cm-1": 96, "symmetry": "Au", "allowed_in": "infrared", "gruneisen_parameter": 4.0, "slope_cm-1_per_GPa": 7.8, "kinetic_energy_and_motion": "Ba 68%, Se 16%, O 15%"}, {"frequency_cm-1": 107, "symmetry": "Eu", "allowed_in": "infrared", "gruneisen_parameter": 2.8, "slope_cm-1_per_GPa": 6.1, "kinetic_energy_and_motion": "O 80%; turns SeO₄ groups"}, {"frequency_cm-1": 113, "symmetry": "Eg", "allowed_in": "Raman", "gruneisen_parameter": 1.9, "slope_cm-1_per_GPa": 4.3, "kinetic_energy_and_motion": "Se 52%, O 48%; shifts SeO₄ groups"}, {"frequency_cm-1": 136, "symmetry": "Ag", "allowed_in": "Raman", "gruneisen_parameter": 1.4, "slope_cm-1_per_GPa": 4.0, "kinetic_energy_and_motion": "Se 62%, O 38%; shifts SeO₄ groups"}, {"frequency_cm-1": 169, "symmetry": "Au", "allowed_in": "infrared", "gruneisen_parameter": 0.2, "slope_cm-1_per_GPa": 0.7, "kinetic_energy_and_motion": "O 53%, Mn 44%"}, {"frequency_cm-1": 181, "symmetry": "Eg", "allowed_in": "Raman", "gruneisen_parameter": 2.67, "slope_cm-1_per_GPa": 9.8, "kinetic_energy_and_motion": "O 95%; turns SeO₄ groups"}, {"frequency_cm-1": 191, "symmetry": "Eu", "allowed_in": "infrared", "gruneisen_parameter": 1.24, "slope_cm-1_per_GPa": 4.8, "kinetic_energy_and_motion": "Mn 70%, O 21%"}, {"frequency_cm-1": 259, "symmetry": "Ag", "allowed_in": "Raman", "gruneisen_parameter": 1.23, "slope_cm-1_per_GPa": 6.4, "kinetic_energy_and_motion": "O 95%; turns SeO₄ groups"}, {"frequency_cm-1": 268, "symmetry": "Au", "allowed_in": "infrared", "gruneisen_parameter": 1.12, "slope_cm-1_per_GPa": 6.0, "kinetic_energy_and_motion": "O 49%, Mn 43%; stretches Mn–O"}, {"frequency_cm-1": 332, "symmetry": "Eu", "allowed_in": "infrared", "gruneisen_parameter": 0.32, "slope_cm-1_per_GPa": 2.1, "kinetic_energy_and_motion": "O 95%; bends SeO₄ groups"}, {"frequency_cm-1": 353, "symmetry": "Eg", "allowed_in": "Raman", "gruneisen_parameter": 0.54, "slope_cm-1_per_GPa": 3.8, "kinetic_energy_and_motion": "O 98%; bends SeO₄ groups"}, {"frequency_cm-1": 384, "symmetry": "Au", "allowed_in": "infrared", "gruneisen_parameter": 0.21, "slope_cm-1_per_GPa": 1.6, "kinetic_energy_and_motion": "O 77%, Se 22%; bends SeO₄ groups"}, {"frequency_cm-1": 424, "symmetry": "Eu", "allowed_in": "infrared", "gruneisen_parameter": 0.28, "slope_cm-1_per_GPa": 2.4, "kinetic_energy_and_motion": "O 74%, Se 23%; bends SeO₄ groups"}, {"frequency_cm-1": 426, "symmetry": "Ag", "allowed_in": "Raman", "gruneisen_parameter": 0.4, "slope_cm-1_per_GPa": 3.5, "kinetic_energy_and_motion": "O 89%; bends SeO₄ groups"}, {"frequency_cm-1": 427, "symmetry": "Eg", "allowed_in": "Raman", "gruneisen_parameter": 0.31, "slope_cm-1_per_GPa": 2.6, "kinetic_energy_and_motion": "O 80%, Se 20%; bends SeO₄ groups"}, {"frequency_cm-1": 830, "symmetry": "Au", "allowed_in": "infrared", "gruneisen_parameter": 0.14, "slope_cm-1_per_GPa": 2.3, "kinetic_energy_and_motion": "O 97%; stretches Se–O"}, {"frequency_cm-1": 831, "symmetry": "Ag", "allowed_in": "Raman", "gruneisen_parameter": 0.14, "slope_cm-1_per_GPa": 2.3, "kinetic_energy_and_motion": "O 100%; stretches Se–O symmetrically"}, {"frequency_cm-1": 844, "symmetry": "Au", "allowed_in": "infrared", "gruneisen_parameter": 0.27, "slope_cm-1_per_GPa": 4.7, "kinetic_energy_and_motion": "O 82%, Se 18%; stretches Se–O antisymmetrically"}, {"frequency_cm-1": 847, "symmetry": "Eg", "allowed_in": "Raman", "gruneisen_parameter": 0.17, "slope_cm-1_per_GPa": 3.0, "kinetic_energy_and_motion": "O 79%, Se 21%; stretches Se–O antisymmetrically"}, {"frequency_cm-1": 850, "symmetry": "Eu", "allowed_in": "infrared", "gruneisen_parameter": 0.16, "slope_cm-1_per_GPa": 2.8, "kinetic_energy_and_motion": "O 80%, Se 20%; stretches Se–O antisymmetrically"}, {"frequency_cm-1": 888, "symmetry": "Ag", "allowed_in": "Raman", "gruneisen_parameter": 0.19, "slope_cm-1_per_GPa": 3.4, "kinetic_energy_and_motion": "O 78%, Se 22%; stretches Se–O antisymmetrically"}], "bulk_modulus_GPa": 50, "percent_change_of_axes_for_1_percent_of_volume": {"a": 0.21, "c": 0.58}}, "ground_state": {"method": "r²SCAN+U", "program": "dft", "energy_above_hull_meV_per_atom": 52, "magnetic_order": "ferromagnetic", "kind_of_order_is_decided_in_this_method": false}, "notes_on_the_results": {"notes": ["A separate calculation of its harmonic spectrum, by frozen waves, found no imaginary mode at its own wavevectors.", "The remaining notes are on the crystal's structure and ground state.", "The magnetic order is undecided, since the lowest states are too close to rank with confidence.", "The gap depends on the order: in r²SCAN+U and on the same k-points, another state, with opposed spins and no net moment, has a gap that is 0.12 eV wider."]}, "run_times": {"this_property": ["r²SCAN+U relaxation in a fixed cell, 5 runs (12 atoms, 256 k-points, spin-polarised): from 12 s (1 step) to 22 s (4 steps) on 16 vCPUs (AMD EPYC), summing to 84 s.", "r²SCAN+U finite-difference Γ-point phonons with their ground state, 3 runs (12 atoms, 64 k-points, spin-polarised): 49 s to 2.1 min each on 16 vCPUs, summing to 4.3 min.", "Together these used 91 vCPU-minutes."]}}